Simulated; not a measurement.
{"formula": "Mg5Se4S", "space_group": "Immm", "property": "Raman spectrum", "method": {"name": "harmonic modes at Γ, from force constants, Born charges and Raman tensors by perturbation theory in r²SCAN, with Placzek's formula for a powder's areas at 532 nm and 300 K, off resonance", "program": "The DFT code, with our own scripts for the modes, their symmetries and their areas", "known_error": "In our tests on 40 insulators, half of 110 measured Raman lines were met within 1.4%, and nine in ten within 7%; the line of largest area was the one that is measured strongest in 8 of 10 crystals (whose spectra we took from memory), and no efficiency was set against a measured one."}, "notes": ["Strongest means of largest area. Widths aren't calculated, and a narrow line may stand taller.", "Only a few kinds of bond are examined in naming a mode's motion, so it may also stretch others.", "The remaining notes are on the crystal's structure and ground state.", "The gap in r²SCAN is typically 20 to 30% too narrow, by our tests."], "caution": "Some of these results are doubtful; see the notes after them.", "values": {"lines_allowed_by_symmetry": 12, "strongest_line_cm-1": 294, "strongest_line_percent_of_area": 34, "strongest_line_efficiency_1e-9_per_cm_per_sr": 12, "total_efficiency_1e-9_per_cm_per_sr": 34, "lines": [{"frequency_cm-1": 95, "symmetry": "B2g", "area_percent_of_strongest": "<1", "kinetic_energy_and_motion": "Se 86%"}, {"frequency_cm-1": 101, "symmetry": "B3g", "area_percent_of_strongest": 11, "kinetic_energy_and_motion": "Se 78%, Mg 22%"}, {"frequency_cm-1": 102, "symmetry": "B2g", "area_percent_of_strongest": 19, "kinetic_energy_and_motion": "Se 86%"}, {"frequency_cm-1": 132, "symmetry": "B3g", "area_percent_of_strongest": 30, "kinetic_energy_and_motion": "Se 68%, Mg 32%"}, {"frequency_cm-1": 133, "symmetry": "Ag", "area_percent_of_strongest": 86, "kinetic_energy_and_motion": "Se 82%, Mg 18%"}, {"frequency_cm-1": 154, "symmetry": "Ag", "area_percent_of_strongest": 13, "kinetic_energy_and_motion": "Se 91%"}, {"frequency_cm-1": 169, "symmetry": "B2g", "area_percent_of_strongest": 1, "kinetic_energy_and_motion": "Mg 94%"}, {"frequency_cm-1": 192, "symmetry": "B2g", "area_percent_of_strongest": 7, "kinetic_energy_and_motion": "Mg 78%, Se 22%; stretches Mg–Se"}, {"frequency_cm-1": 214, "symmetry": "B3g", "area_percent_of_strongest": 5, "kinetic_energy_and_motion": "Mg 78%, Se 22%; stretches Mg–Se"}, {"frequency_cm-1": 222, "symmetry": "Ag", "area_percent_of_strongest": 8, "kinetic_energy_and_motion": "Mg 82%, Se 18%; stretches Mg–Se"}, {"frequency_cm-1": 229, "symmetry": "B3g", "area_percent_of_strongest": 13, "kinetic_energy_and_motion": "Mg 68%, Se 32%; stretches Mg–Se"}, {"frequency_cm-1": 294, "symmetry": "Ag", "area_percent_of_strongest": 100, "kinetic_energy_and_motion": "Mg 92%; stretches Mg–Se"}], "optical_modes_by_where_symmetry_allows_them": {"Raman": "4Ag + 4B2g + 4B3g", "infrared": "5B1u + 5B2u + 5B3u"}, "mean_electronic_permittivity": 5.58}, "structure": {"cell": {"a": 3.83, "b": 5.422, "c": 19.167}, "sites": [["Mg", "2a", 0, 0, 0], ["Mg", "4i", 0, 0, 0.2016], ["Mg", "4i", 0, 0, 0.4055], ["Se", "4j", 0.5, 0, 0.0991], ["Se", "4j", 0.5, 0, 0.302], ["S", "2d", 0.5, 0, 0.5]], "relaxed_in": "r²SCAN", "starting_structure": "a calculated one from the Alexandria database"}, "ground_state": {"method": "r²SCAN", "program": "dft", "energy_above_hull_meV_per_atom": 17, "magnetic_order": "none"}, "notes_on_the_results": {"notes": ["The line at 133 cm⁻¹ is 86% as strong as the strongest, so a small error could make them change places.", "In the vibration at 294 cm⁻¹, with the largest move of an atom taken as 0.1 Å, the first-order changes of length include 0.00 to +0.07 Å for Mg–S (2.64 to 2.71 Å long, and changing most at 2.64) and −0.08 to +0.05 Å for Mg–Se (2.70 to 2.76 Å long, and changing most at 2.76).", "For the three strongest lines, the sites with at least 15% of the kinetic energy are: Mg3 (68%) and Mg2 (24%) in the Ag line at 294 cm⁻¹; Se2 (67%) and Se1 (16%) in the Ag line at 133 cm⁻¹; Se2 (48%), Mg2 (24%) and Se1 (19%) in the B3g line at 132 cm⁻¹. An element's sites are numbered in the structure's order.", "With a least direct gap of only 2.51 eV in r²SCAN, the Raman strengths are rough, and in our test a gap of 1.2 eV gave ZnO the wrong strongest line. They grow fast as a gap narrows, so any error in the gap shows in them, and a laser of 2.33 eV that is near the real gap, or above it, gives other strengths, by resonance.", "A separate calculation of its harmonic spectrum, by frozen waves, found no imaginary mode at its own wavevectors."]}, "run_times": {"this_property": ["r²SCAN DFPT Γ-point phonons, permittivity and Born charges with their ground state (10 atoms, 80 k-points, further k-points of its own for the field's response): 34 s on 16 vCPUs (AMD EPYC).", "r²SCAN DFPT Raman tensors and χ⁽²⁾ with their ground state (10 atoms, 64 k-points, 432-point k-mesh for the density and further k-points of its own for the field's response): 3.0 min on 16 vCPUs (AMD EPYC).", "Together these used 58 vCPU-minutes."]}}